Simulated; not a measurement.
{"formula": "La2MnInSe5", "space_group": "Cmc2_1", "property": "magnetic moments under pressure", "method": {"name": "r²SCAN+rVV10, from cells of slightly less and more volume with the shape and atoms relaxed, at 0 K", "program": "dft", "known_error": "In our tests of r²SCAN on three strongly magnetic metals, the net moment's fall with pressure was within 12% of the measured one in two of them, but three times too small in YFe₂, and in 29 crystals whose d ln m/d ln V was 1 or more, another meta-GGA found no magnetic order in half, and typically differed by a factor of two in the rest."}, "notes": ["The remaining notes are on the crystal's structure and ground state.", "r²SCAN+rVV10 can give a metal moments that are too large, or that the real one lacks, and can choose the wrong order."], "caution": "Some of these results are doubtful; see the notes after them.", "structure": {"cell": {"a": 4.166, "b": 17.356, "c": 12.508}, "sites": [["La", "4a", 0, 0.1182, 0], ["La", "4a", 0, 0.1235, 0.354], ["Mn", "4a", 0, 0.4304, 0.1097], ["In", "4a", 0, 0.1845, 0.689], ["Se", "4a", 0, 0.0054, 0.682], ["Se", "4a", 0, 0.3022, 0.0065], ["Se", "4a", 0, 0.305, 0.3416], ["Se", "4a", 0, 0.3392, 0.6753], ["Se", "4a", 0, 0.4983, 0.9282]], "relaxed_in": "r²SCAN+rVV10", "starting_structure": "a calculated one from the Alexandria database"}, "values": {"log_moment_slope_with_log_volume": 0.41, "hydrostatic_bulk_modulus_GPa": 56.4}, "ground_state": {"method": "r²SCAN+rVV10", "program": "dft", "energy_above_hull_meV_per_atom": 75, "magnetic_order": "antiferromagnetic"}, "notes_on_the_results": {"notes": ["With 2% less and more volume (steps of 0.02 in ln V), and the shape and atoms relaxed, in the same magnetic order, the pressure changes by +1.17 and −1.08 GPa, which is a bulk modulus of 56.4 GPa. Each 1% of volume changes a by 0.20%, b by 0.27% and c by 0.53%.", "The integral of the spin density's size, which is 0.57 μB per atom, changes by −0.81% when squeezed and by +0.82% when stretched, so d ln m/d ln V is 0.41.", "Its elastic constants didn't settle whether the structure is mechanically stable, and these results are for it with its symmetry kept.", "The remaining notes are on the crystal's structure and ground state.", "The ground state's bands, in r²SCAN+rVV10, touch or overlap only slightly, and that functional can close a real gap."]}, "run_times": {"this_property": ["r²SCAN+rVV10 relaxation in a fixed cell, 8 runs (36 atoms, 96 k-points, spin-polarised): from 92 s (3 steps) to 5.3 min (5 steps) on 16 vCPUs (AMD EPYC), summing to 23 min."]}}